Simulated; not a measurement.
{"formula": "Sr2MgSb2", "space_group": "Cmc2_1", "property": "point defect", "of": {"defect": "interstitial Mg"}, "method": {"name": "r²SCAN+rVV10 supercell at one k-point, searched from several starting structures in PBEsol, corrected for its size, and set against HSE06's band edges", "program": "VASP 6.6.1, with our DFT code for the band edges and the permittivity, and pydefect 0.10.1 for the correction"}, "notes": ["Charges from +2 to 0 were calculated, in a supercell of 50 atoms whose images lie 12.2 Å apart. There, at one mean-value k-point, away from Γ, VASP relaxed six defect structures with PBEsol, and then, with r²SCAN+rVV10, the best at each charge that the defect held. A relaxation stops, often at its first step in the second functional, once it is predicted to gain under 4 meV more in the first or 8 meV in the second, and that gain is counted. One that runs out of steps may have up to 50 meV left. The size correction (after Kumagai and Oba) uses a static permittivity of 13.9 to 14.4 by axis.", "Only its likeliest places were calculated, so a lower one may have been missed. Only the nearest neighbours are listed, so longer bonds may be left out.", "The remaining notes are on the crystal's structure and ground state.", "Without spin–orbit coupling, a narrow gap in r²SCAN+rVV10 of a compound of Sb, Te, Hg or Tl can be too wide as well as too narrow.", "With spin–orbit coupling a gap in r²SCAN+rVV10 is usually too narrow, so it needn't be nearer the real one than the gap without."], "caution": "Some of these results are doubtful; see the notes after them.", "structure": {"cell": {"a": 4.766, "b": 17.834, "c": 7.938}, "sites": [["Sr", "4a", 0, 0.0293, 0], ["Sr", "4a", 0, 0.2027, 0.3264], ["Mg", "4a", 0, 0.4051, 0.1545], ["Sb", "4a", 0, 0.1713, 0.7423], ["Sb", "4a", 0, 0.4364, 0.7891]], "relaxed_in": "r²SCAN+rVV10", "starting_structure": "a calculated one, made by putting other elements into a structure from the Materials Project or the Crystallography Open Database and relaxing it with the learned potential PET-OMat"}, "values": {"host_band_gap_eV": 1.36, "stable_charges": [2, 1, 0], "further_charges_may_be_stable": true, "transition_levels": [{"charges": "+2/+1", "above_valence_band_eV": 1.28, "below_conduction_band_eV": 0.08, "kind": "shallow donor"}, {"charges": "+1/0", "above_valence_band_eV": 1.34, "below_conduction_band_eV": 0.02, "kind": "shallow donor"}], "formation_energy_with_fermi_level_at_valence_band_top_eV": {"+2": -1.15, "+1": 0.13, "0": 1.47}, "formation_energy_with_fermi_level_in_mid_gap_eV": 0.22, "growth_for_these_energies": {"favours_the_defect": "most", "chemical_potentials_from_elements_at_0_K_eV": {"Mg": 0.0}, "in_equilibrium_with": ["elemental Mg"]}, "opposite_growth": {"chemical_potentials_from_elements_at_0_K_eV": {"Mg": -0.9}, "in_equilibrium_with": ["solid SrMg₂Sb₂ from the Materials Project", "solid Sr₅Sb₄ (structure by analogy)"], "adds_to_formation_energy_eV": 0.9}}, "ground_state": {"method": "r²SCAN+rVV10", "program": "our DFT code", "energy_above_hull_meV_per_atom": 0, "magnetic_order": "none"}, "notes_on_the_results": {"notes": ["Aligned by the mean electrostatic potential, HSE06's valence-band top lies 0.17 eV below r²SCAN+rVV10's, and its conduction-band bottom 0.05 eV above r²SCAN+rVV10's, whose gap is 1.15 eV with the supercell's settings. These values leave out spin–orbit coupling, which narrows the ground state's gap by 0.16 eV. Unless it is said below, a deep level stays put while those edges move, so its depth changes by that edge's shift.", "The level (+2/+1) is shallow: no deeper state of its electron was found by a search that began in PBEsol, and a hydrogen-like model with a calculated band mass of 0.31 free-electron masses binds it by roughly 0.084 eV. The level (+1/0) is shallow: no deeper state of its electron was found by a search that began in PBEsol, and a hydrogen-like model with a calculated band mass of 0.31 free-electron masses binds it by roughly 0.021 eV.", "At a charge of +2, it has 4 Sb at 2.88 to 3.03 Å, 1 Mg at 3.32 Å and 1 Sr at 3.33 Å, and one Sr atom has moved 0.9 Å away from it.", "No run was made at a negative charge, since the search stops where PBEsol shows no level of the defect's own for more electrons, so such a state isn't ruled out.", "With the Fermi level less than 0.57 eV above the valence-band top its energy is below zero, so it would form until it had pushed the Fermi level back."], "on_the_method": {"known_error": "This sort of defect wasn't checked systematically, but donors' levels deeper than 0.1 eV were 0.4 eV from measured ones on average, and anion vacancies' 0.6 eV; formation energies were 0.5 eV off for Schottky and Frenkel pairs, nearly all in halides, and a like calculation of neutral oxygen vacancies was 0.8 eV off."}}, "run_times": {"this_property": ["Our DFT code, r²SCAN single point, 2 runs (10 atoms): 13 s (36 k-points) and 25 s (144 k-points) on 4 vCPUs (AMD EPYC).", "Our DFT code, r²SCAN single point with band energies, 3 runs (10 atoms, 36 k-points): from 17 s (bands at 11 k-points) to 43 s (bands at 62 k-points) on 4 vCPUs (AMD EPYC), summing to 80 s.", "Our DFT code, HSE06 single point with band energies (10 atoms, 48 k-points, bands at 2 k-points): 97 s on 16 vCPUs (Intel Xeon).", "Our DFT code, r²SCAN single point with band energies (10 atoms, 72 k-points, bands at 4 k-points): 14 s on 4 vCPUs (Intel Xeon).", "Our DFT code, r²SCAN DFPT Γ-point phonons, permittivity and Born charges with their ground state (10 atoms, 80 k-points, 270-point k-mesh for the density and further k-points of its own for the field's response): 3.3 min on 16 vCPUs (Intel Xeon).", "pydefect, finite-size charge corrections, 6 runs: 2 to 5 s each on 4 vCPUs (Intel Xeon), summing to 20 s.", "Its runs, timed or not, include those on the perfect crystal, and any on an element, but not those behind its hull of competing phases."]}}